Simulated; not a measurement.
{"formula": "La2Mg4NiAg", "space_group": "Amm2", "property": "plasma frequency and Fermi velocity", "method": {"name": "r²SCAN", "program": "The DFT code and BoltzTraP2 26.3.1", "known_error": "In our tests on 28 metals, its plasma frequencies missed the measured ones by 13% in the median and were mostly too high, most of all in the magnets Fe and FeSn, at 1.7 and 2.6 times the measured."}, "notes": ["BoltzTraP2 interpolated the bands from 460 irreducible k-points. The sums over the Fermi surface are at 300 K, without spin–orbit coupling. The plasma frequency is Drude's, unscreened. All electrons are taken to have one mean free path λ, which isn't calculated. Correlations that make electrons heavier are left out."], "values": {"plasma_frequency_eV": 2.96, "rms_fermi_velocity_1e5_m_per_s": 3.99, "resistivity_times_mean_free_path_1e-16_ohm_m2": 23.9, "lowest_plasma_frequency_eV": 2.33, "highest_plasma_frequency_eV": 3.64, "resistivity_times_mean_free_path_along_best_axis_1e-16_ohm_m2": 16.7, "resistivity_times_mean_free_path_along_worst_axis_1e-16_ohm_m2": 35.7}, "structure": {"cell": {"a": 8.177, "b": 4.534, "c": 10.314}, "sites": [["La", "2a", 0, 0, 0], ["La", "2b", 0.5, 0, 0.1061], ["Mg", "4c", 0.1851, 0, 0.7042], ["Mg", "4c", 0.2926, 0, 0.3931], ["Ni", "2a", 0, 0, 0.2597], ["Ag", "2b", 0.5, 0, 0.8187]], "relaxed_in": "r²SCAN", "starting_structure": "a calculated one from the Open Quantum Materials Database"}, "ground_state": {"method": "r²SCAN", "program": "dft", "energy_above_hull_meV_per_atom": 9, "magnetic_order": "none"}, "notes_on_the_results": {"notes": ["The plasma frequency is 3.64 eV along b, 2.76 along a and 2.33 along c, with a root mean square of 2.96. On their own k-mesh, these sums have 0.50 states per eV and atom at the Fermi level.", "The resistivity times λ is 16.7 × 10⁻¹⁶ Ω m² along b, 26.7 along a and 35.7 along c, with a harmonic mean of 23.9."]}, "run_times": {"this_property": ["r²SCAN single point with band energies (8 atoms, 240 k-points, bands at 75 k-points): 23 s on 4 vCPUs (AMD EPYC).", "r²SCAN single point with band energies, 4 runs (8 atoms, 240 k-points): from 20 s (bands at 320 k-points) to 26 s (bands at 200 k-points) on 16 vCPUs (AMD EPYC), summing to 92 s.", "BoltzTraP2, band interpolation and Boltzmann transport, 3 runs (8 atoms, 6 bands): from 4 s (75 irreducible k-points) to 5 s (460 irreducible k-points) on 4 vCPUs (AMD EPYC), summing to 14 s.", "Together these used 27 vCPU-minutes."]}}